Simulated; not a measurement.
{"formula": "Ag2BeSnSe4", "space_group": "I-4", "property": "self-trapping of a carrier as a small polaron", "of": {"carrier": "electron"}, "method": {"name": "r²SCAN+rVV10 supercell at one k-point, searched from several distortions in PBEsol, with the carrier's self-interaction avoided by taking its energy from an orbital of the distorted, neutral cell and its forces from a run with a twentieth of it, and corrected for the cell's size", "program": "VASP 6.6.1, with our DFT code for the permittivities, and pydefect 0.10.1 for the correction", "known_error": "In 34 cases in oxides and halides, of which only three were free holes, it agreed with measurement on whether a carrier traps itself."}, "notes": ["A starting distortion around a single atom was calculated for Sn, and for no other element.", "The values leave out spin–orbit coupling.", "The remaining notes are on the crystal's structure and ground state.", "r²SCAN+rVV10 puts Cu's and Ag's filled d levels too high, so such a compound's gap is typically 0.6 to 1.1 eV too narrow, and can close."], "values": {"trapping_energy_eV": 0.0}, "structure": {"cell": {"a": 5.965, "c": 10.844}, "sites": [["Ag", "2a", 0, 0, 0], ["Ag", "2c", 0, 0.5, 0.25], ["Be", "2b", 0, 0, 0.5], ["Sn", "2d", 0, 0.5, 0.75], ["Se", "8g", 0.2159, 0.227, 0.6127]], "relaxed_in": "r²SCAN+rVV10", "starting_structure": "a calculated one from the Alexandria database"}, "ground_state": {"method": "r²SCAN+rVV10", "program": "our DFT code", "energy_above_hull_meV_per_atom": 15, "magnetic_order": "none"}, "notes_on_the_results": {"notes": ["The supercell has 48 atoms, and its images lie 10.9 Å apart. In that cell, at one mean-value k-point, away from Γ, VASP relaxed one starting distortion with PBEsol, and then with r²SCAN+rVV10 the lowest that stayed localised. In r²SCAN+rVV10, at that k-point, the undistorted cell's lowest empty orbital is 61% on Se, 23% on Sn and 13% on Ag, counting only what lies within spheres about the atoms, which would miss much of it if it is s-like. The electron's level is the energy of the lowest empty orbital of the distorted, neutral cell.", "A localised electron is only metastable, and costs 0.48 eV more than a free one at the conduction-band bottom. So the trapping energy is given as 0. Its level lies 0.11 eV above that edge, and the distortion costs 0.37 eV.", "23% of its orbital is on one Sn, with 53% in all on four Se nearby. The Sn's 4 bonds to Se, of 2.56 Å, lengthen by 0.12 Å.", "These energies already include pydefect's correction for the cell's small size, mostly for the ions' polarisation beyond it. It lowers the electron's energy by 0.06 eV and deepens its level by 0.11 eV, but those parts depend on the supercell, and only the totals belong to the crystal. The correction uses a high-frequency permittivity of 8.3, and a static permittivity of 10.9 to 11.1 by axis."]}, "run_times": {"this_property": ["Our DFT code, r²SCAN single point, 2 runs (8 atoms): 10 s (4×4×4 k-mesh) and 19 s (200 k-points) on 4 vCPUs (AMD EPYC).", "Our DFT code, r²SCAN single point with band energies, 2 runs (8 atoms, 128 k-points): 15 s (bands at 3 k-points) and 32 s (bands at 97 k-points) on 4 vCPUs (AMD EPYC).", "Our DFT code, r²SCAN DFPT Γ-point phonons, permittivity and Born charges with their ground state (8 atoms, 128 k-points, 9×9×9 k-mesh for the density and further k-points of its own for the field's response): 1.9 min on 16 vCPUs (AMD EPYC).", "pydefect, finite-size charge corrections, 2 runs: 3 s each on 4 vCPUs (AMD EPYC)."]}}